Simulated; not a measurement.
{"formula": "Na2CaP2S6·8H2O", "space_group": "C2/c", "property": "point defect", "of": {"defect": "O vacancy", "site": ["O", "8f", 0.1831, 0.1727, 0.8232]}, "method": {"name": "HSE06 supercell at one k-point, with the atoms held where r²SCAN+rVV10 left them after a search in PBEsol, and corrected for its size", "program": "VASP 6.6.1, with our DFT code for the band gap and the permittivities, and pydefect 0.10.1 for the correction", "known_error": "Seven anion vacancies' levels were 0.5 eV from measured ones on average."}, "notes": ["Charges from +2 to −2 were calculated, in a supercell of 70 atoms whose images lie 8.6 Å apart. There, at one mean-value k-point, away from Γ, VASP relaxed 18 defect structures with PBEsol, and then, with r²SCAN+rVV10, the best at each charge that the defect held. A relaxation stops, often at its first step in the second functional, once it is predicted to gain under 4 meV more in the first or 8 meV in the second, and that gain is counted. One that runs out of steps may have up to 50 meV left. The size correction (after Kumagai and Oba) uses a static permittivity of 5.4 to 5.9 by axis. Of three sites it is on the one that is lowest at a charge of 0, by 0.03 and 0.10 eV in PBEsol. Its other charges were started only there, and on another site its levels may differ. Of the four sites that O has, only three were calculated.", "Only the nearest neighbours are listed, so longer bonds may be left out.", "The remaining notes are on the crystal's structure and ground state.", "The gap in r²SCAN+rVV10 is typically 20 to 30% too narrow, by our tests."], "caution": "Some of these results are doubtful; see the notes after them.", "values": {"host_band_gap_eV": 4.47, "stable_charges": null, "transition_levels": [{"charges": "+2/0", "above_valence_band_eV": 0.96, "below_conduction_band_eV": 3.52}, {"charges": "0/-2", "above_valence_band_eV": null, "below_conduction_band_eV": null}]}, "structure": {"cell": {"a": 14.459, "b": 9.22, "c": 14.057, "beta": 115.59}, "sites": [["Na", "4c", 0.25, 0.25, 0], ["Na", "4e", 0, 0.1712, 0.25], ["Ca", "4e", 0, 0.7468, 0.25], ["H", "8f", 0.0384, 0.3098, 0.9726], ["H", "8f", 0.0535, 0.0218, 0.9197], ["H", "8f", 0.065, 0.0359, 0.6279], ["H", "8f", 0.0838, 0.4404, 0.9403], ["H", "8f", 0.145, 0.5026, 0.7994], ["H", "8f", 0.1375, 0.4378, 0.6971], ["H", "8f", 0.199, 0.0685, 0.8273], ["H", "8f", 0.2173, 0.215, 0.7826], ["P", "8f", 0.1999, 0.2368, 0.5426], ["O", "8f", 0.0074, 0.0422, 0.6469], ["O", "8f", 0.0818, 0.3335, 0.937], ["O", "8f", 0.0952, 0.4597, 0.7338], ["O", "8f", 0.1831, 0.1727, 0.8232], ["S", "8f", 0.0642, 0.326, 0.4471], ["S", "8f", 0.1885, 0.0209, 0.5653], ["S", "8f", 0.2222, 0.1633, 0.316]], "relaxed_in": "r²SCAN+rVV10", "starting_structure": "a measured one from the Crystallography Open Database"}, "ground_state": {"method": "r²SCAN+rVV10", "program": "our DFT code", "energy_above_hull_meV_per_atom": 12, "magnetic_order": "none"}, "notes_on_the_results": {"notes": ["VASP then ran HSE06 on five of the defect's structures and on the perfect cell, with the atoms held. Those are the states that were stable in r²SCAN or might become so, and the hybrid hasn't tested any other charge. The valence-band top is the perfect cell's highest level, moved by r²SCAN's step from its k-point to the true top, and the gap of 4.5 eV is HSE06's by our DFT code.", "The study in r²SCAN has these doubts. At a charge of −2, but for the move of the conduction-band bottom to HSE06's, electrons are bound hardly more deeply than in the perfect crystal, if at all, and may lie on the host. So that charge isn't counted. Whether a charge more negative than 0 is stable isn't known, since that turns on an energy that this method can't give. The hybrid ran only on its structures, so a level beside a charge of −2 isn't settled here either.", "As the Fermi level rises through the gap, the defect's charge seems to go from +2 to 0, then −2. (+2/0) lies 0.96 eV above the valence-band top and 3.52 eV below the conduction-band bottom. It takes more than one electron at once (negative U), and there the charge +1 lies 0.77 eV higher. (0/−2) isn't settled, and came out 3.80 eV above the valence-band top and 0.68 eV below the conduction-band bottom. It takes more than one electron at once (negative U), and there the charge −1 lies 0.18 eV higher.", "Counting from the valence-band top, the study from r²SCAN+rVV10's energies, in the same gap, has (+2/0) at 0.82 eV; (0/−2) at 3.63 eV. Not all of that study's levels are settled.", "At a charge of 0, its 2 nearest H (at first 0.98 Å away) move by 0.5 to 0.7 Å inwards, and two H have formed a bond of 0.75 Å. At a charge of −2, its 2 nearest H (at first 0.98 Å away) move by 0.2 to 0.6 Å inwards, and two H have formed a bond of 0.75 Å. At a charge of +2, one H atom nearby moves 1.3 Å away from the site, and then has 1 S at 1.34 Å, while one other H atom moves 1.0 Å away from the site, and 4 atoms have between them formed 2 H–S bonds of 1.34 Å.", "At a charge of −2, HSE06 leaves a force of 1.5 eV/Å, net of any in the perfect cell, on an atom, so that state might gain up to some tenths of an eV by relaxing.", "HSE06 often makes so wide a gap too narrow, by a few tenths of an eV or, in the widest, by over 2 eV, so levels may lie further from one edge or both than is given, and one just inside the true gap may be missed."]}, "run_times": {"this_property": ["Our DFT code, r²SCAN single point, 2 runs (70 atoms): 6 s (15 k-points) and 23 s (63 k-points) on 16 vCPUs (AMD EPYC).", "Our DFT code, r²SCAN single point with band energies, 4 runs (70 atoms): from 25 s (15 k-points, bands at 30 k-points) to 36 s (15 k-points, bands at 59 k-points) on 16 vCPUs, summing to 1.9 min.", "Our DFT code, HSE06 single point with band energies (70 atoms, 9 k-points, bands at 4 k-points): 3.7 min on 32 vCPUs (Intel Xeon).", "Our DFT code, r²SCAN DFPT Γ-point phonons, permittivity and Born charges with their ground state (70 atoms, 15 k-points, further k-points of its own for the field's response): 3.0 min on 16 vCPUs (Intel Xeon).", "pydefect, finite-size charge corrections, 23 runs: 1 to 4 s each on 4 vCPUs, summing to 54 s.", "Its runs, timed or not, include those on the perfect crystal, and the semilocal search for the defect's structures."]}}